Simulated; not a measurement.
{"formula": "Nb2Ir2GaSb", "space_group": "I-42d", "property": "Bader charges", "method": {"name": "r²SCAN, with Bader's analysis of the density", "program": "our DFT code", "known_error": "In our tests on over 100 crystals, our DFT code's and VASP's mean charges of an element differed by 0.01 e in the median, and by about 0.3 e at most, in perchlorates, where our DFT code's match a calculation with all the electrons."}, "notes": ["A Bader charge is not an oxidation state: in a salt it's usually smaller, and in an alloy it also counts how the atoms share the space.", "Our own script averages the atoms' charges, and gives any maximum of the density on a bond between two like atoms of a non-metal or metalloid to those atoms.", "The values leave out spin–orbit coupling.", "The remaining notes are on the crystal's structure and ground state.", "In an intermetallic compound, boride, carbide or silicide of a transition metal, the gap in r²SCAN can be too wide as well as too narrow."], "values": {"mean_charges_e": {"Nb": 1.44, "Ir": -1.67, "Ga": 0.32, "Sb": 0.14}, "mean_basin_volumes_Å3": {"Nb": 14.6, "Ir": 23.9, "Ga": 15.3, "Sb": 21.4}}, "structure": {"cell": {"a": 6.107, "c": 12.198}, "sites": [["Nb", "8c", 0, 0, 0.2445], ["Ir", "8d", 0.2458, 0.25, 0.125], ["Ga", "4a", 0, 0, 0], ["Sb", "4b", 0, 0, 0.5]], "relaxed_in": "r²SCAN", "starting_structure": "a calculated one from the Open Quantum Materials Database"}, "ground_state": {"method": "r²SCAN", "program": "our DFT code", "energy_above_hull_meV_per_atom": 0, "magnetic_order": "none"}, "run_times": {"this_property": ["Our DFT code, r²SCAN single point with Bader charges (12 atoms, 200 k-points): 34 s on 4 vCPUs (AMD EPYC)."]}}